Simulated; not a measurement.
{"formula": "La2(HPO3)3·H2O", "space_group": "C2/c", "property": "relaxed structure and formation energy", "method": {"name": "r²SCAN", "program": "dft", "known_error": "On oxides and halides in our tests, it missed measured formation enthalpies by 0.07 eV per atom and volumes by 1% on average. Its competing phases and elements may have used any of our builds. Put on one zero, their energies agreed within 0.13 meV per atom in nine of ten, but about one magnetic run in fifty ended in another state."}, "notes": ["A learned potential took the relaxation's first steps, and DFT finished it. No distortion of lower symmetry was looked for, except any that an order of spins or orbitals brings, so the crystal may be unstable against one.", "The hull is built from a list of measured and predicted phases of these elements, in the same method. Most of those were relaxed by a learned potential and then loosely by DFT, which in a few left the potential's cell as it was.", "The formation energy leaves out zero-point energy, which matters with so much hydrogen.", "A label such as La1 counts that element's sites, in the structure's order.", "Our list of phases has no other structure of this formula, so none was compared.", "The gap in r²SCAN is typically 20 to 30% too narrow, by our tests."], "structure": {"cell": {"a": 20.881, "b": 6.711, "c": 14.147, "beta": 101.34}, "sites": [["La", "8f", 0.1132, 0.1162, 0.1555], ["La", "8f", 0.2167, 0.0003, 0.9159], ["H", "8f", 0.0035, 0.4036, 0.176], ["H", "8f", 0.0327, 0.2674, 0.862], ["H", "8f", 0.0609, 0.4435, 0.6731], ["H", "8f", 0.092, 0.4121, 0.4642], ["H", "8f", 0.1719, 0.3658, 0.7579], ["P", "8f", 0.0598, 0.0775, 0.8822], ["P", "8f", 0.1331, 0.3695, 0.5529], ["P", "8f", 0.216, 0.4932, 0.8149], ["O", "8f", 0.0049, 0.0702, 0.3772], ["O", "8f", 0.05, 0.4236, 0.1953], ["O", "8f", 0.0944, 0.2538, 0.6146], ["O", "8f", 0.1036, 0.0397, 0.8083], ["O", "8f", 0.1072, 0.0898, 0.9798], ["O", "8f", 0.1607, 0.432, 0.0976], ["O", "8f", 0.1806, 0.311, 0.3215], ["O", "8f", 0.1921, 0.2527, 0.5322], ["O", "8f", 0.2244, 0.0177, 0.7331], ["O", "8f", 0.2361, 0.3806, 0.912]], "relaxed_in": "r²SCAN", "before_relaxation": {"source": "a calculated one from the Materials Project", "space_group": "C2/c", "cell": {"a": 20.827, "b": 6.692, "c": 14.103, "beta": 101.24}, "sites": [["La", "8f", 0.113, 0.1177, 0.1567], ["La", "8f", 0.2166, 0.0006, 0.9162], ["H", "8f", 0.0032, 0.408, 0.1774], ["H", "8f", 0.0322, 0.2673, 0.8637], ["H", "8f", 0.0617, 0.4401, 0.6744], ["H", "8f", 0.0916, 0.4099, 0.4652], ["H", "8f", 0.1717, 0.3654, 0.7581], ["P", "8f", 0.0595, 0.0775, 0.8832], ["P", "8f", 0.1331, 0.3687, 0.5536], ["P", "8f", 0.2158, 0.493, 0.8148], ["O", "8f", 0.0048, 0.0713, 0.3775], ["O", "8f", 0.05, 0.4265, 0.1962], ["O", "8f", 0.0948, 0.2532, 0.6163], ["O", "8f", 0.1034, 0.0414, 0.809], ["O", "8f", 0.1068, 0.0888, 0.9809], ["O", "8f", 0.1605, 0.4322, 0.0978], ["O", "8f", 0.1804, 0.311, 0.3217], ["O", "8f", 0.1921, 0.2524, 0.5325], ["O", "8f", 0.2246, 0.0176, 0.7334], ["O", "8f", 0.2359, 0.3805, 0.9121]]}}, "values": {"formation_energy_eV_per_atom": -2.274, "energy_above_hull_meV_per_atom": 31, "cohesive_energy_eV_per_atom": 5.18, "band_gap_eV": 5.44, "gap_is_direct": true, "least_direct_gap_eV": 5.44, "density_g_per_cm3": 3.66, "volume_Å3_per_atom": 12.15, "magnetic_order": "none", "dimensions_of_bonding": 3, "is_polar": false, "nearest_neighbours_Å": {"H–O": 0.96, "H–P": 1.39, "P–O": 1.51, "La–O": 2.44}, "neighbours": {"La1": "8 O at 2.44 to 2.81 Å [1 more O at 3.46 Å]", "La2": "9 O at 2.49 to 2.69 Å", "H1": "1 O at 0.96 Å, facing 1 O at 2.32 Å (O–H···O 113°)", "H2, H4 and H5": "1 P at 1.39 to 1.40 Å", "H3": "1 O at 0.99 Å, facing 1 O at 1.74 Å (O–H···O 162°)", "P1, P2 and P3": "1 H at 1.39 to 1.40 Å and 3 O at 1.51 to 1.55 Å", "O1 and O3": "1 P at 1.51 to 1.52 Å and 1 La at 2.44 to 2.56 Å", "O2": "2 H at 0.96 and 0.99 Å (109° apart) and 1 La at 2.57 Å", "O4, O5, O6, O7, O8, O9 and O10": "1 P at 1.52 to 1.55 Å and 2 La at 2.44 to 2.81 Å"}, "shortest_distances_of_other_pairs_Å": {"La–La": 3.97}, "lowest_mixture_of_other_formulas": [{"formula": "LaPO4", "space_group": "P2_1/c", "share_of_atoms": 0.6, "formation_energy_eV_per_atom": -3.298, "structure_is_from": "the Materials Project"}, {"formula": "(H3PO4)2·H2O", "space_group": "P2_1/c", "share_of_atoms": 0.211, "formation_energy_eV_per_atom": -1.527, "structure_is_from": "the Materials Project"}, {"formula": "PH3", "space_group": "Pnma", "share_of_atoms": 0.111, "formation_energy_eV_per_atom": -0.032, "structure_is_from": "our own calculations"}, {"formula": "H2", "share_of_atoms": 0.078}], "energy_above_that_mixture_meV_per_atom": 31}, "notes_on_the_results": {"notes": ["Through its 8 O, La1 shares a face with 1 La, and corners with 2 La and 7 P. Through its 9 O, La2 shares a face with 1 La, edges with 2 La and 2 P, and corners with 2 La and 5 P. Through their 3 O, P1 and P2 each share an edge with 1 La, and corners with 3 La. Through its 3 O, P3 shares corners with 6 La.", "The formation energy is relative to double hcp La, H₂ molecules, black P (measured enthalpies usually start from red P or else from white P, which lies higher) and O₂ molecules.", "The relaxed crystal is itself among the listed phases, one from the Materials Project, and the Materials Project or the COD lists a sample in its space group.", "No moments survive from a start with parallel spins.", "The band gap is direct, at a point near k = (0.17, 0.17, 0). The valence bands are as high at a point near k = (1, 0.15, 0), to within 0.01 eV. The conduction bands are as low at Γ, to within 0.01 eV. Here k is in the reciprocal axes of the conventional cell."]}, "run_times": {"relaxation_and_ground_state": ["The learned potential PET-MAD, first guess at the structure, which DFT may not use (80 atoms): 29 s on 4 vCPUs (AMD EPYC).", "r²SCAN single point, 2 runs (80 atoms): 22 s (12 k-points, spin-polarised) and 25 s (48 k-points) on 16 vCPUs (AMD EPYC).", "r²SCAN relaxation (80 atoms, 12 k-points, 7 steps): 23 s on 16 vCPUs (AMD EPYC).", "r²SCAN single point with band energies, 2 runs (80 atoms, 12 k-points): 33 s (bands at 27 k-points) and 38 s (bands at 41 k-points) on 16 vCPUs (AMD EPYC).", "Together these used 40 vCPU-minutes."]}}